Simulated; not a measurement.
{"material": "Nb₃Au₂ on AlAs(110)", "family": "metallic compounds on III–V and II–VI semiconductors", "design": {"semiconductor": "AlAs", "face": "(110)", "contact": "Nb3Au2"}, "name": "Nb₃Au₂ on AlAs(110)", "semiconductor": "AlAs", "semiconductor_face": "(110)", "contact": "Nb3Au2", "contact_structure": "relaxed from COD 1510447", "contact_space_group": "I4/mmm", "spin": "none, so any magnetic order is left out", "terminating_element": null, "segregated_element": null, "method": "Periodic cells of alternating semiconductor and contact, each with two interfaces and its own orientation of the contact, which takes the strain. The learned potential PET-MAD chose each cell's endings and arrangement. Our DFT code then relaxed all but the semiconductor's middle in r²SCAN (PAW, 480 eV). A barrier joins r²SCAN's Fermi level to the bulk's HSE06 band edges through the electrostatic potential in that middle, with spin–orbit coupling in the valence edge. It and the interface energy are means of the cell's two interfaces. The interface energy is against the bulk semiconductor and the strained contact, whose strain energy is the learned potential's, at the chemical potentials given, which are in the middle of any range that is left free, and against the pure element for any added atoms. That with no reservoir has each cell at the potentials that favour it least, of those that the two crystals allow. A relaxation has settled once its forces are under 0.12 eV/Å and the next step promises under 0.03 eV, or once they are under 0.35 eV/Å and two steps have gained under 0.03 eV.", "check_against_measurements": {"summary": "This method failed its comparison with measurements on such contacts. Against 47 published barriers of cleanly laid contacts on III–V crystals, nearly all pure metals and two on an antimony-covered face, it was 0.30 eV off (root mean square), and 0.19 eV too low on average. The difference between two contacts on one crystal was 0.22 eV off, which is worse than the 0.17 eV of predicting none, though the difference between two semiconductors under one metal did beat that. These compounds, the ordered alloys and interface energies are unchecked. So these values are this method's, and aren't known to be a real contact's.", "properties": {}}, "notes": ["arsenic's chemical potential is against its layers as r²SCAN relaxed them, which lie much further apart than in grey arsenic", "every interface is clean and at 0 K; the search lets the outer 3 to 4 Å of each crystal mix, which for a reactive metal can take up most or all of the contact, as that may be only 11 Å thick", "the search is short and can miss the lowest arrangement, and the barriers have no image lowering or band bending", "the k-mesh is shifted to leave out the zone's centre, so states at a band's very edge aren't sampled; a negative barrier means that the Fermi level lies in the band, and its size is rough", "VASP supplied the band edges' small steps from the k-mesh to the true extrema, and the spin–orbit shift"], "caution": "Some of these results are doubtful; see the notes after them.", "electron_barrier_eV": 1.0, "hole_barrier_eV": 0.99, "hse06_band_gap_eV": 1.99, "interface_energy_J_per_m2": 0.96, "interface_energy_with_no_reservoir_J_per_m2": 1.46, "values_are": "means over the cells", "cells_without_a_result": 0, "barrier_standard_error_eV": 0.16, "barrier_standard_error_is": "from the difference between a cell's two interfaces", "chemical_potentials_against_the_elements_eV": {"Al": -0.63, "As": -0.63, "Nb": -0.16, "Au": -0.24}, "cells": [{"contact_face": "(001)", "contact_strains_percent": [2.2, -3.7], "area_angstrom2": 68.4, "formula": "Al42As45Au26Nb54", "electron_barrier_eV": 1.0, "hole_barrier_eV": 0.99, "interface_energy_J_per_m2": 0.96, "rough_electron_barriers_at_the_semiconductors_upper_and_lower_faces_from_the_field_in_its_middle_eV": [1.16, 0.84], "k_mesh": [4, 4, 1], "largest_force_eV_per_angstrom": 0.078, "relaxation_settled": true, "thickest_mixed_layer_angstrom": 2.0, "contact_atoms": 80, "contact_atoms_over_3.6_angstrom_from_the_semiconductors": 55, "structure_from_the_learned_potential": {"lattice_angstrom": [[4.014, 5.676, 0.0], [-8.028, 5.676, 0.0], [-0.955, -2.386, 49.312]], "species": ["Nb", "Nb", "Nb", "Nb", "Nb", "Nb", "Nb", "Nb", "Nb", "Nb", "Nb", "Nb", "Nb", "Nb", "Nb", "Nb", "Nb", "Nb", "As", "As", "As", "As", "Al", "Al", "Au", "Au", "Al", "Al", "As", "Al", "As", "Al", "As", "As", "As", "Al", "Al", "Al", "Al", "Al", "As", "As", "As", "Al", "As", "Al", "As", "Al", "As", "Al", "As", "Al", "As", "Al", "As", "Al", "As", "Al", "As", "Al", "As", "Al", "As", "Al", "As", "Al", "As", "Al", "As", "Al", "As", "Al", "As", "Al", "As", "Al", "As", "Al", "As", "Al", "As", "Al", "As", "Al", "As", "As", "As", "As", "Al", "Al", "Al", "Al", "As", "Al", "Al", "As", "As", "Al", "As", "Al", "Al", "As", "As", "As", "Al", "As", "As", "Nb", "Nb", "Nb", "Nb", "Nb", "Nb", "Nb", "Nb", "Nb", "Nb", "Nb", "Nb", "Nb", "Nb", "Nb", "Nb", "Nb", "Nb", "Au", "Au", "Au", "Au", "Au", "Au", "Au", "Au", "Au", "Au", "Au", "Au", "Nb", "Nb", "Nb", "Nb", "Nb", "Nb", "Nb", "Nb", "Nb", "Nb", "Nb", "Nb", "Nb", "Nb", "Nb", "Nb", "Nb", "Nb", "Au", "Au", "Au", "Au", "Au", "Au", "Au", "Au", "Au", "Au", "Au", "Au"], "cartesian_positions_angstrom": [[0.384, 8.365, -18.798], [-2.294, 10.242, -18.796], [3.059, 6.462, -18.797], [1.064, 3.628, -18.773], [-1.634, 5.509, -18.77], [-4.298, 7.414, -18.771], [-6.623, 6.959, -17.288], [-1.974, 7.876, -17.247], [0.706, 5.97, -17.244], [-1.275, 3.166, -17.241], [-3.962, 5.062, -17.178], [-4.633, 9.767, -17.174], [-2.265, 10.247, -15.702], [0.34, 8.27, -15.677], [-0.952, 0.875, -15.672], [-1.525, 5.56, -15.57], [-4.327, 7.396, -15.532], [1.012, 3.595, -15.475], [-6.717, 6.873, -14.536], [-1.994, 7.902, -14.409], [-1.424, 3.166, -14.413], [0.847, 6.034, -14.424], [-3.816, 4.936, -14.32], [-4.622, 9.9, -14.306], [-5.023, 6.39, -12.632], [0.154, 4.473, -12.521], [-5.988, 8.657, -12.011], [-2.045, 8.433, -11.947], [-3.932, 9.973, -11.924], [-1.76, 3.124, -11.799], [-4.004, 4.102, -11.847], [-0.008, 5.559, -10.256], [1.979, 7.091, -10.077], [-6.058, 7.128, -10.016], [-1.988, 7.008, -9.994], [-4.037, 11.404, -9.975], [-4.031, 5.692, -9.943], [-1.993, 2.835, -8.027], [-1.992, 8.493, -8.017], [-6.022, 8.569, -7.983], [0.004, 4.287, -8.104], [-3.992, 9.93, -8.028], [-4.016, 4.233, -7.993], [-4.014, 5.676, -6.021], [-2.007, 7.095, -6.021], [-8.028, 5.676, -6.021], [-6.021, 7.095, -6.021], [0.0, 5.676, -6.021], [-2.007, 1.419, -6.021], [-2.007, 8.514, -4.014], [-4.014, 4.257, -4.014], [-6.021, 8.514, -4.014], [-4.014, 9.934, -4.014], [-2.007, 2.838, -4.014], [0.0, 4.257, -4.014], [-4.014, 5.676, -2.007], [-2.007, 7.095, -2.007], [0.0, 0.0, -2.007], [-6.021, 7.095, -2.007], [0.0, 5.676, -2.007], [-2.007, 1.419, -2.007], [-2.007, 8.514, 0.0], [-4.014, 4.257, 0.0], [-6.021, 8.514, 0.0], [-4.014, 9.934, 0.0], [-2.007, 2.838, 0.0], [0.0, 4.257, 0.0], [-4.014, 5.676, 2.007], [-2.007, 7.095, 2.007], [-8.028, 5.676, 2.007], [-6.021, 7.095, 2.007], [0.0, 5.676, 2.007], [-2.007, 1.419, 2.007], [-2.007, 8.514, 4.014], [-4.014, 4.257, 4.014], [2.007, 2.838, 4.014], [-4.014, 9.934, 4.014], [-2.007, 2.838, 4.014], [0.0, 4.257, 4.014], [-4.014, 5.676, 6.021], [-2.007, 7.095, 6.021], [-8.028, 5.676, 6.021], [-6.021, 7.095, 6.021], [0.0, 5.676, 6.021], [-2.007, 1.419, 6.021], [-3.997, 9.947, 8.002], [-4.043, 4.25, 8.027], [0.02, 4.27, 8.081], [-5.999, 8.542, 7.991], [-2.022, 2.877, 8.029], [-2.015, 8.433, 8.072], [3.967, 5.847, 9.889], [-5.993, 7.089, 9.97], [0.024, 5.651, 10.149], [-4.133, 5.431, 10.211], [1.937, 7.215, 10.121], [-2.032, 6.964, 10.117], [-1.476, 9.022, 11.413], [-3.81, 9.862, 11.604], [-5.919, 8.648, 11.822], [-1.901, 2.881, 12.238], [0.1, 4.333, 12.32], [-0.928, 8.338, 13.788], [-2.892, 5.427, 13.794], [-3.712, 10.426, 13.904], [2.003, 6.469, 13.91], [-5.7, 7.346, 13.945], [-0.495, 5.901, 14.749], [-3.266, 7.807, 14.964], [-2.615, 3.114, 14.982], [-5.2, 5.041, 15.034], [1.923, 4.056, 15.069], [0.1, 1.381, 15.286], [-0.912, 8.314, 16.589], [-2.901, 5.514, 16.591], [-3.601, 10.234, 16.642], [-0.258, 3.651, 16.661], [1.728, 6.443, 16.68], [-5.565, 7.414, 16.714], [-3.226, 7.863, 18.16], [-0.583, 5.977, 18.159], [-2.607, 3.137, 18.175], [-5.254, 5.012, 18.198], [2.101, 4.09, 18.219], [0.098, 1.231, 18.268], [-0.906, 8.324, 19.715], [1.743, 6.453, 19.733], [-3.575, 10.202, 19.728], [-2.914, 5.501, 19.698], [-0.256, 3.617, 19.715], [-5.561, 7.385, 19.738], [-2.584, 3.14, 21.284], [0.097, 1.238, 21.274], [-5.248, 5.015, 21.281], [-0.585, 5.966, 21.29], [2.098, 4.077, 21.28], [-3.235, 7.851, 21.294], [-0.903, 8.334, 22.816], [1.768, 6.444, 22.811], [-3.584, 10.226, 22.808], [-2.917, 5.494, 22.819], [-0.239, 3.601, 22.813], [-5.59, 7.387, 22.812], [-3.247, 7.863, 24.365], [-0.571, 5.971, 24.365], [2.104, 4.078, 24.362], [-5.255, 5.024, 24.363], [-2.579, 3.132, 24.364], [0.097, 1.24, 24.36], [-0.909, 8.335, 25.918], [1.771, 6.44, 25.915], [-3.585, 10.226, 25.913], [-2.911, 5.496, 25.917], [-0.24, 3.607, 25.915], [-5.589, 7.39, 25.914], [-3.248, 7.857, 27.441], [-0.568, 5.973, 27.444], [2.1, 4.071, 27.442], [-5.253, 5.024, 27.435], [-2.582, 3.124, 27.436], [0.102, 1.243, 27.435], [-0.908, 8.341, 29.011], [1.782, 6.442, 28.999], [-3.579, 10.228, 28.983], [-2.912, 5.484, 28.993], [-0.247, 3.602, 29.002], [-5.589, 7.382, 29.012]]}, "structure_relaxed_in_r2scan": {"lattice_angstrom": [[4.014, 5.676, 0.0], [-8.028, 5.676, 0.0], [-0.97, -2.389, 49.241]], "species": ["Nb", "Nb", "Nb", "Nb", "Nb", "Nb", "Nb", "Nb", "Nb", "Nb", "Nb", "Nb", "Nb", "Nb", "Nb", "Nb", "Nb", "Nb", "As", "As", "As", "As", "Al", "Al", "Au", "Au", "Al", "Al", "As", "Al", "As", "Al", "As", "As", "As", "Al", "Al", "Al", "Al", "Al", "As", "As", "As", "Al", "As", "Al", "As", "Al", "As", "Al", "As", "Al", "As", "Al", "As", "Al", "As", "Al", "As", "Al", "As", "Al", "As", "Al", "As", "Al", "As", "Al", "As", "Al", "As", "Al", "As", "Al", "As", "Al", "As", "Al", "As", "Al", "As", "Al", "As", "Al", "As", "As", "As", "As", "Al", "Al", "Al", "Al", "As", "Al", "Al", "As", "As", "Al", "As", "Al", "Al", "As", "As", "As", "Al", "As", "As", "Nb", "Nb", "Nb", "Nb", "Nb", "Nb", "Nb", "Nb", "Nb", "Nb", "Nb", "Nb", "Nb", "Nb", "Nb", "Nb", "Nb", "Nb", "Au", "Au", "Au", "Au", "Au", "Au", "Au", "Au", "Au", "Au", "Au", "Au", "Nb", "Nb", "Nb", "Nb", "Nb", "Nb", "Nb", "Nb", "Nb", "Nb", "Nb", "Nb", "Nb", "Nb", "Nb", "Nb", "Nb", "Nb", "Au", "Au", "Au", "Au", "Au", "Au", "Au", "Au", "Au", "Au", "Au", "Au"], "cartesian_positions_angstrom": [[0.399, 8.351, -18.802], [-2.274, 10.244, -18.774], [3.081, 6.482, -18.753], [1.061, 3.59, -18.676], [-1.586, 5.535, -18.702], [-4.294, 7.411, -18.702], [-6.622, 6.936, -17.238], [-1.956, 7.879, -17.261], [0.741, 5.96, -17.21], [-1.277, 3.158, -17.2], [-3.941, 5.044, -17.178], [-4.633, 9.77, -17.13], [-2.271, 10.23, -15.765], [0.372, 8.265, -15.737], [-0.933, 0.87, -15.639], [-1.521, 5.576, -15.598], [-4.302, 7.398, -15.581], [1.032, 3.54, -15.41], [-6.641, 6.769, -14.426], [-1.951, 7.976, -14.433], [-1.444, 3.21, -14.373], [0.877, 5.982, -14.388], [-3.891, 4.869, -14.286], [-4.59, 9.907, -14.233], [-4.036, 6.837, -12.729], [0.144, 4.419, -12.413], [-6.047, 8.374, -12.259], [-2.098, 8.504, -11.941], [-4.074, 9.914, -11.861], [-1.834, 3.112, -11.792], [-4.038, 4.14, -11.856], [-0.042, 5.574, -10.214], [1.96, 7.088, -10.06], [-6.097, 7.115, -10.07], [-2.024, 7.026, -9.99], [-4.066, 11.396, -9.95], [-4.092, 5.693, -9.951], [-2.014, 2.842, -8.028], [-2.022, 8.507, -8.017], [-6.059, 8.521, -8.037], [-0.015, 4.282, -8.075], [-4.035, 9.917, -8.008], [-4.034, 4.241, -7.992], [-4.014, 5.676, -6.021], [-2.007, 7.095, -6.021], [-8.028, 5.676, -6.021], [-6.021, 7.095, -6.021], [0.0, 5.676, -6.021], [-2.007, 1.419, -6.021], [-2.007, 8.514, -4.014], [-4.014, 4.257, -4.014], [-6.021, 8.514, -4.014], [-4.014, 9.934, -4.014], [-2.007, 2.838, -4.014], [0.0, 4.257, -4.014], [-4.014, 5.676, -2.007], [-2.007, 7.095, -2.007], [0.0, 0.0, -2.007], [-6.021, 7.095, -2.007], [0.0, 5.676, -2.007], [-2.007, 1.419, -2.007], [-2.007, 8.514, 0.0], [-4.014, 4.257, 0.0], [-6.021, 8.514, 0.0], [-4.014, 9.934, 0.0], [-2.007, 2.838, 0.0], [0.0, 4.257, 0.0], [-4.014, 5.676, 2.007], [-2.007, 7.095, 2.007], [-8.028, 5.676, 2.007], [-6.021, 7.095, 2.007], [0.0, 5.676, 2.007], [-2.007, 1.419, 2.007], [-2.007, 8.514, 4.014], [-4.014, 4.257, 4.014], [2.007, 2.838, 4.014], [-4.014, 9.934, 4.014], [-2.007, 2.838, 4.014], [0.0, 4.257, 4.014], [-4.014, 5.676, 6.021], [-2.007, 7.095, 6.021], [-8.028, 5.676, 6.021], [-6.021, 7.095, 6.021], [0.0, 5.676, 6.021], [-2.007, 1.419, 6.021], [-4.008, 9.951, 7.998], [-4.052, 4.25, 8.014], [0.008, 4.274, 8.07], [-6.01, 8.543, 7.994], [-2.03, 2.874, 8.04], [-2.024, 8.44, 8.072], [3.947, 5.842, 9.904], [-6.019, 7.098, 9.972], [0.0, 5.653, 10.142], [-4.159, 5.448, 10.198], [1.921, 7.223, 10.137], [-2.051, 6.972, 10.116], [-1.489, 9.023, 11.437], [-3.833, 9.833, 11.59], [-5.95, 8.64, 11.842], [-1.864, 2.84, 12.277], [0.088, 4.36, 12.299], [-0.94, 8.36, 13.809], [-2.87, 5.385, 13.784], [-3.674, 10.431, 13.86], [2.035, 6.468, 13.91], [-5.687, 7.375, 13.963], [-0.48, 5.893, 14.767], [-3.246, 7.779, 15.009], [-2.606, 3.101, 15.045], [-5.186, 5.04, 15.076], [2.0, 4.052, 15.164], [0.123, 1.334, 15.365], [-0.913, 8.327, 16.62], [-2.886, 5.495, 16.606], [-3.58, 10.229, 16.656], [-0.233, 3.66, 16.653], [1.751, 6.429, 16.705], [-5.561, 7.406, 16.744], [-3.232, 7.841, 18.128], [-0.557, 5.98, 18.119], [-2.581, 3.134, 18.172], [-5.22, 5.008, 18.214], [2.116, 4.082, 18.214], [0.116, 1.25, 18.281], [-0.896, 8.317, 19.684], [1.755, 6.449, 19.717], [-3.555, 10.201, 19.709], [-2.888, 5.506, 19.679], [-0.239, 3.633, 19.706], [-5.548, 7.382, 19.739], [-2.575, 3.141, 21.291], [0.108, 1.236, 21.295], [-5.23, 5.007, 21.294], [-0.57, 5.975, 21.298], [2.114, 4.083, 21.289], [-3.218, 7.854, 21.3], [-0.892, 8.335, 22.827], [1.778, 6.444, 22.821], [-3.568, 10.223, 22.826], [-2.899, 5.498, 22.828], [-0.225, 3.606, 22.824], [-5.572, 7.392, 22.821], [-3.238, 7.861, 24.352], [-0.56, 5.971, 24.35], [2.115, 4.079, 24.346], [-5.244, 5.027, 24.355], [-2.568, 3.13, 24.354], [0.109, 1.242, 24.351], [-0.903, 8.339, 25.884], [1.78, 6.441, 25.878], [-3.578, 10.228, 25.882], [-2.909, 5.496, 25.881], [-0.228, 3.603, 25.88], [-5.58, 7.393, 25.88], [-3.245, 7.859, 27.414], [-0.559, 5.966, 27.415], [2.101, 4.074, 27.417], [-5.258, 5.03, 27.41], [-2.566, 3.123, 27.404], [0.108, 1.241, 27.41], [-0.89, 8.352, 29.0], [1.788, 6.459, 29.001], [-3.577, 10.228, 28.978], [-2.922, 5.477, 28.971], [-0.236, 3.579, 29.007], [-5.6, 7.384, 29.025]]}}], "notes_on_the_results": {"notes": ["in cell 1 the two interfaces together are rich in the semiconductor's anions, as the search could choose among a face's endings and add atoms; a real contact with fewer to draw on could have another barrier", "in its cell the two crystals have mixed, so the interface isn't abrupt: the barrier there is that of the mixed layer found, and not of the contact's own crystal and face, and the interface energy includes the heat of that reaction, as far as this thin cell and short search let it go", "the search could add or remove atoms at the chemical potentials given, as if from a reservoir, and the interface energy includes what that gained; had the two crystals been their only source, with pure elements left over, the same cells would give 1.46 J/m², or less if those elements reacted in turn"]}, "run_times": ["structure search with the learned potential PET-MAD, 2 runs (167 to 215 atoms): 622 to 814 s each on 16 vCPUs (AMD EPYC, Intel Xeon).", "r²SCAN relaxation in our DFT code (167 atoms): 595 s on 16 vCPUs (AMD EPYC).", "r²SCAN single point in our DFT code (167 atoms): 516 s on 60 vCPUs (AMD EPYC)."]}